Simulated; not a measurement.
{"formula": "HoMnB4", "space_group": "Pbam", "property": "magnetic ground state among collinear orders", "method": {"name": "r²SCAN", "program": "our DFT code", "known_error": "On metals of V to Ni other than oxides and halides in our tests, it told rightly whether a magnet has a net moment or is an antiferromagnet in 82 of 96, made strong magnets' net moments 14% too large on average, and gave moments to 13 of 22 that have no magnetic order. Its competing phases and elements may have used one too. Put on one zero, their energies agreed within 0.13 meV per atom in nine of ten, but about one magnetic run in fifty ended in another state."}, "notes": ["The moments are spins alone, and a site's is that within a sphere whose radius is about 0.4 of its atom's shortest bond.", "Ho is calculated as trivalent, with its 4f electrons held in the core, so their moment and levels are left out. Its PAW file is pslibrary's, regenerated with an added f projector that was set by agreement with VASP.", "r²SCAN can give a metal moments that are too large, or that the real one lacks, and can choose the wrong order."], "caution": "Some of these results are doubtful; see the notes after them.", "values": {"magnetic_order_without_4f_moments": "antiferromagnetic", "kind_of_order_is_decided_in_this_method": true, "net_moment_without_4f_moments_μB_per_formula_unit": 0.0, "site_moments_without_4f_moments_μB": {"Mn": [2.01, -2.01]}, "list_of_orders": [{"order": "the ground state's order (spins opposed in none of the Mn–Mn pairs at 2.52 Å, none at 3.37 Å, 2/3 at 4.78 Å, 2/3 at 5.85 Å, all at 5.90 Å and none at 5.92 Å)", "energy_meV_per_magnetic_atom": -16.7}, {"order": "spins opposed in none of the Mn–Mn pairs at 2.52 Å, none at 3.37 Å, 2/3 at 4.78 Å, 2/3 at 5.85 Å, half at 5.90 Å and all at 5.92 Å", "energy_meV_per_magnetic_atom": -13.5}, {"order": "parallel spins", "energy_meV_per_magnetic_atom": 0}, {"order": "spins opposed in none of the Mn–Mn pairs at 2.52 Å, all at 3.37 Å, none at 4.78 Å, all at 5.85 Å, none at 5.90 Å and none at 5.92 Å", "energy_meV_per_magnetic_atom": 22}, {"order": "spins opposed in all of the Mn–Mn pairs at 2.52 Å, none at 3.37 Å, all at 4.78 Å, all at 5.85 Å, none at 5.90 Å and none at 5.92 Å", "energy_meV_per_magnetic_atom": 126}]}, "structure": {"cell": {"a": 5.922, "b": 11.464, "c": 3.377}, "sites": [["Ho", "4g", 0.1269, 0.15, 0], ["Mn", "4g", 0.1308, 0.4131, 0], ["B", "4h", 0.0244, 0.6913, 0.5], ["B", "4h", 0.113, 0.5465, 0.5], ["B", "4h", 0.1374, 0.9678, 0.5], ["B", "4h", 0.2162, 0.8148, 0.5]], "relaxed_in": "r²SCAN", "starting_structure": "a calculated one from the Materials Project"}, "ground_state": {"method": "r²SCAN", "program": "our DFT code", "energy_above_hull_meV_per_atom": 0}, "notes_on_the_results": {"notes": ["By their coarse meshes of k-points, the list's energies can be several meV off.", "Spins are parallel out to 4.22 Å, and opposed in all of the Mn–Mn pairs at 4.77 Å and in none at 4.81 Å. The spins form (010) layers 2.0 to 3.7 Å apart, two up and two down.", "This is the lowest state found from 19 collinear starts. The list's distances and energies, per Mn, are from rougher runs with fewer k-points, on the structure relaxed from parallel spins. With the two compared states relaxed and with the full k-points, this state lies 17.1 meV per Mn below parallel spins. The list leaves out further states, from +51 up."]}}